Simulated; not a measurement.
{"formula": "BaTi8O16", "space_group": "P-1", "property": "magnetic ground state among collinear orders", "method": {"name": "r²SCAN+U (U = 1.4 eV on Ti)", "program": "dft", "known_error": "On oxides and halides with a U in our tests, it told rightly whether a magnet has a net moment or is an antiferromagnet in 158 of 184, missed measured ordered moments by 0.3 μB on average, and gave an order to 10 of 11 that really have none. Its competing phases and elements may have used one too. Put on one zero, their energies agreed within 0.13 meV per atom in nine of ten, but about one magnetic run in fifty ended in another state."}, "notes": ["The moments are spins alone, and a site's is that within a sphere whose radius is about 0.4 of its atom's shortest bond.", "A label such as Ti1 counts that element's sites, in the structure's order.", "A U can give moments to a compound with one d electron that really has none, as it does the metal SrVO₃, and VO₂, whose ions really pair."], "caution": "Some of these results are doubtful; see the notes after them.", "structure": {"cell": {"a": 5.961, "b": 7.241, "c": 7.427, "alpha": 89.74, "beta": 78.45, "gamma": 78.26}, "sites": [["Ba", "1a", 0, 0, 0], ["Ti", "2i", 0.0716, 0.5082, 0.1797], ["Ti", "2i", 0.17, 0.808, 0.5109], ["Ti", "2i", 0.3415, 0.1812, 0.4618], ["Ti", "2i", 0.4178, 0.4886, 0.8203], ["O", "2i", 0.0258, 0.2996, 0.6168], ["O", "2i", 0.1482, 0.0382, 0.3587], ["O", "2i", 0.1517, 0.6478, 0.7161], ["O", "2i", 0.1612, 0.3508, 0.9505], ["O", "2i", 0.3135, 0.6408, 0.0531], ["O", "2i", 0.3288, 0.3662, 0.2882], ["O", "2i", 0.3478, 0.9585, 0.6391], ["O", "2i", 0.4812, 0.6964, 0.3904]], "relaxed_in": "r²SCAN+U (U = 1.4 eV on Ti)", "starting_structure": "a calculated one from the Alexandria database"}, "values": {"magnetic_order": "antiferromagnetic", "kind_of_order_is_decided_in_this_method": true, "net_moment_μB_per_formula_unit": 0.0, "site_moments_μB": {"Ti1": [0.07, -0.07], "Ti2": [0.03, -0.03], "Ti4": [0.56, -0.56]}, "list_of_orders": [{"order": "the ground state's order (spins opposed in none of the Ti4–Ti4 pairs at 3.04 Å, none at 4.67 Å, all at 5.13 Å and none at 7.24 Å)", "energy_meV_per_magnetic_atom": -1.6}, {"order": "spins opposed in none of the Ti4–Ti4 pairs at 3.04 Å, all at 4.67 Å, all at 5.13 Å and none at 7.24 Å", "energy_meV_per_magnetic_atom": -1.5}, {"order": "spins opposed in none of the Ti4–Ti4 pairs at 3.04 Å, none at 4.67 Å, all at 5.13 Å and all at 7.24 Å", "energy_meV_per_magnetic_atom": -1.4}, {"order": "spins opposed in none of the Ti4–Ti4 pairs at 3.04 Å, all at 4.67 Å, all at 5.13 Å and all at 7.24 Å", "energy_meV_per_magnetic_atom": -1.3}, {"order": "spins opposed in all of the Ti4–Ti4 pairs at 3.04 Å, none at 4.67 Å, none at 5.13 Å and none at 7.24 Å", "energy_meV_per_magnetic_atom": -0.6}, {"order": "parallel spins", "energy_meV_per_magnetic_atom": 0}]}, "ground_state": {"method": "r²SCAN+U", "program": "dft", "energy_above_hull_meV_per_atom": 3}, "notes_on_the_results": {"notes": ["By their coarse meshes of k-points, the list's energies can be several meV off.", "Spins are parallel out to 4.67 Å, and opposed in all of the Ti4–Ti4 pairs at 5.13 Å and in all at 5.96 Å. The spins form alternating (1 −2 0) layers, 2.8 Å apart.", "This is the lowest state found from 17 collinear starts. The list's distances and energies, per magnetic atom, are from rougher runs with fewer k-points, on the structure relaxed from parallel spins. With the full k-points, and relaxed only where that promised a gain, this state lies 1.4 meV per magnetic atom below parallel spins. Relaxing this order promised next to no gain, so its structure is the one to which the parallel start relaxed. The list leaves out further states, from −0.6 up. The atoms that count as magnetic here are 1/4 of the Ti.", "The electrons with a U may settle in several states, and this is the lowest that a search found in this cell."]}}